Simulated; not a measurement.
{"formula": "TiPdPt6", "space_group": "P4/mmm", "property": "plasma frequency and Fermi velocity", "method": {"name": "r²SCAN", "program": "The DFT code and BoltzTraP2 26.3.1", "known_error": "In our tests on 28 metals, its plasma frequencies missed the measured ones by 13% in the median and were mostly too high, most of all in the magnets Fe and FeSn, at 1.7 and 2.6 times the measured."}, "notes": ["BoltzTraP2 interpolated the bands from 1080 irreducible k-points. The sums over the Fermi surface are at 300 K, without spin–orbit coupling. The plasma frequency is Drude's, unscreened. All electrons are taken to have one mean free path λ, which isn't calculated. Correlations that make electrons heavier are left out."], "structure": {"cell": {"a": 5.56, "c": 3.905}, "sites": [["Ti", "1a", 0, 0, 0], ["Pd", "1c", 0.5, 0.5, 0], ["Pt", "2f", 0, 0.5, 0], ["Pt", "4k", 0.2457, 0.2457, 0.5]], "relaxed_in": "r²SCAN", "starting_structure": "a calculated one from the Alexandria database"}, "values": {"plasma_frequency_eV": 5.32, "rms_fermi_velocity_1e5_m_per_s": 4.26, "resistivity_times_mean_free_path_1e-16_ohm_m2": 8.21, "lowest_plasma_frequency_eV": 5.01, "highest_plasma_frequency_eV": 5.47, "resistivity_times_mean_free_path_along_best_axis_1e-16_ohm_m2": 8.07, "resistivity_times_mean_free_path_along_worst_axis_1e-16_ohm_m2": 8.5}, "ground_state": {"method": "r²SCAN", "program": "dft", "energy_above_hull_meV_per_atom": 1, "magnetic_order": "none"}, "notes_on_the_results": {"notes": ["The plasma frequency is 5.47 eV in the ab plane and 5.01 along c, with a root mean square of 5.32. On their own k-mesh, these sums have 0.90 states per eV and atom at the Fermi level.", "The resistivity times λ is 8.07 × 10⁻¹⁶ Ω m² in the ab plane and 8.50 along c, with a harmonic mean of 8.21."]}, "run_times": {"this_property": ["r²SCAN single point with band energies, 2 runs (8 atoms, 350 k-points): 16 s (bands at 70 k-points) and 18 s (bands at 180 k-points) on 4 vCPUs (AMD EPYC).", "r²SCAN single point with band energies, 5 runs (8 atoms, 350 k-points): from 10 s (bands at 320 k-points) to 22 s (bands at 1,080 k-points) on 16 vCPUs (AMD EPYC), summing to 70 s.", "BoltzTraP2, band interpolation and Boltzmann transport, 4 runs (8 atoms, 8 bands): from 9 s (70 irreducible k-points) to 13 s (1,080 irreducible k-points) on 4 vCPUs (AMD EPYC), summing to 43 s.", "Together these used 24 vCPU-minutes."]}}